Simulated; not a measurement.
{"formula": "LiAlCr4Te8", "space_group": "F-43m", "property": "magnetic ordering temperature, exchange couplings and magnons", "method": {"name": "r²SCAN+rVV10 fit to collinear orders' energies, with a classical Monte Carlo", "program": "The DFT code and UppASD 6.0.2", "known_error": "On insulators in our tests, it came within a quarter of the measured ordering temperature for 8 of 17, and was mostly too high."}, "notes": ["These values belong to the calculated collinear order, which may well not be the real one, and another order would have others.", "The couplings are from the energies of collinear orders, with the relaxed crystal held. 9 runs were made, in cells of up to 28 atoms. The k-meshes have 32 to 64 points.", "The Curie–Weiss temperature is much rougher than an ordering temperature, and can have the wrong sign where couplings compete.", "With the same couplings, quantum spins S would have mean-field and Curie–Weiss temperatures (S + 1)/S times as large as these classical ones.", "For Cr, Mn, Fe and Ni, r²SCAN's couplings are about 1.2 to 2.2 times too strong (judging by Alaei et al., arXiv:2504.15764). Classical spins order too low, which partly hides that in the temperature.", "The values leave out spin–orbit coupling.", "The remaining notes are on the crystal's structure and ground state.", "r²SCAN+rVV10 can choose the wrong magnetic order, or give one to a crystal that really has none."], "caution": "Some of these results are doubtful; see the notes after them.", "values": {"curie_temperature_K": null}, "structure": {"cell": {"a": 11.415}, "sites": [["Li", "4a", 0, 0, 0], ["Al", "4c", 0.25, 0.25, 0.25], ["Cr", "16e", 0.6287, 0.6287, 0.6287], ["Te", "16e", 0.384, 0.384, 0.384], ["Te", "16e", 0.8646, 0.8646, 0.8646]], "relaxed_in": "r²SCAN+rVV10", "starting_structure": "a calculated one, made by putting other elements into a structure from the Materials Project or the Crystallography Open Database and relaxing it with the learned potential PET-OMat"}, "ground_state": {"method": "r²SCAN+rVV10", "program": "dft", "energy_above_hull_meV_per_atom": 12, "magnetic_order": "ferromagnetic", "kind_of_order_is_decided_in_this_method": false}, "notes_on_the_results": {"notes": ["The fit is too poor for any of the figures below to be given as a value. Such a misfit comes from couplings of more than two spins, from orbitals that are filled differently in different orders, or from longer couplings than could be fitted.", "They are fitted to E = −Σ J e·e over pairs of unit vectors, so a positive J favours parallel spins. There are 3 couplings, out to 7.0 Å, which take in those of longer bonds. Of the couplings, 1 is too small to tell from none, and taken as none. The fit misses the energies by 5.3 meV per spin, where those energies span 77 meV per spin. The spins are Cr 3.0 μB, by the orders' net moments.", "The chief couplings in meV, each with the first atom's number of such neighbours: Cr–Cr +29.4 (3 at 3.92 Å), +5.4 (3 at 4.16 Å).", "All of one atom's couplings add up to: Cr +105 meV.", "In the model this order is stable against every small turn, so no spiral, canting or other order lies lower.", "In a classical Monte Carlo (UppASD) it orders at 159 K, against 404 K in mean field. The Curie–Weiss temperature is +404 K for these classical spins.", "Magnons, by UppASD's linear spin-wave theory without anisotropy: their band is 93 meV wide, and the stiffness D of ħω = Dq² is 99 meV Å². That is an exchange stiffness A of 1.3 pJ/m.", "The remaining notes are on the crystal's structure and ground state.", "The magnetic order is undecided, since the lowest states are too close to rank with confidence.", "The gap depends on the order: in r²SCAN+rVV10 and on the same k-points, another state, with opposed spins and no net moment, has a gap that is 0.30 eV wider.", "Calculated moments can open a gap as narrow as this crystal's in one that is really a metal, as r²SCAN's do in TaSe₂, though a real gap may also be wider."]}, "run_times": {"this_property": ["r²SCAN+rVV10 single point, 8 runs (spin-polarised): from 17 s (28 atoms, 32 k-points) to 40 s (28 atoms, 36 k-points) on 16 vCPUs (Intel Xeon), summing to 3.4 min.", "r²SCAN+rVV10 single point (14 atoms, 4×4×4 k-mesh, spin-polarised): 35 s on 4 vCPUs (Intel Xeon).", "UppASD, classical Heisenberg Monte Carlo temperature scan with the model's ground state and spin waves (4 spins and 12 couplings per cell, supercells of some thousands of spins): 20 s on 16 vCPUs (AMD EPYC).", "Together these used 61 vCPU-minutes."]}}